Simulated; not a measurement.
{"formula": "Ba2Bi2S5", "space_group": "C2/m", "property": "spin–orbit splittings at the band edges", "method": {"name": "r²SCAN with spin–orbit coupling", "program": "dft", "known_error": "In our tests on 11 semiconductors with no atom heavier than tellurium, r²SCAN's split-off energies were typically 5% under the measured ones (in Carrier and Wei, arXiv:cond-mat/0403409), while its gaps are usually too narrow, and its spin splittings have had only one test against measurement (Sakano et al., arXiv:1205.3005)."}, "notes": ["The bands, and so the gap, were made self-consistent with spin–orbit coupling, with no atom moved.", "The crystal has an inversion, which with time reversal keeps every level twofold, so no band's spins are split.", "Coordinates of k are in the reciprocal axes of the conventional cell.", "The remaining notes are on the crystal's structure and ground state.", "Without spin–orbit coupling, the gap in r²SCAN+rVV10 of a compound of Pb, Bi or Po can be far wider than the real one, as it is in PbTe and Bi₂Te₃.", "With spin–orbit coupling a gap in r²SCAN+rVV10 is usually too narrow, so it needn't be nearer the real one than the gap without."], "structure": {"cell": {"a": 14.515, "b": 5.364, "c": 8.436, "beta": 125.01}, "sites": [["Ba", "4i", 0.3808, 0, 0.7336], ["Bi", "4i", 0.1113, 0, 0.8082], ["S", "2a", 0, 0, 0], ["S", "4i", 0.122, 0, 0.492], ["S", "4i", 0.3553, 0, 0.0918]], "relaxed_in": "r²SCAN+rVV10", "starting_structure": "a calculated one from the Alexandria database"}, "values": {"r²SCAN_gap_without_the_coupling_eV": 1.66, "r²SCAN_gap_with_the_coupling_eV": 1.06, "valence_top_at": "near k = (1, 0.47, −0.5)", "conduction_bottom_at": "near k = (1, 0.45, −0.5)", "valence_spin_splitting_meV": 0, "valence_spin_splitting_coefficient_α_eV_Å": 0, "conduction_spin_splitting_meV": 0, "conduction_spin_splitting_coefficient_α_eV_Å": 0}, "ground_state": {"method": "r²SCAN+rVV10", "program": "dft", "energy_above_hull_meV_per_atom": 90, "magnetic_order": "none"}, "notes_on_the_results": {"notes": ["Without the coupling, neither edge is a threefold level that lies clear of the other bands, so no split-off energy is given."]}, "run_times": {"this_property": ["r²SCAN single point, 2 runs (9 atoms): 9 s (45 k-points) and 16 s (180 k-points) on 4 vCPUs (AMD EPYC).", "r²SCAN single point with band energies, 3 runs (9 atoms, 45 k-points): from 9 s (bands at 15 k-points) to 13 s (bands at 81 k-points) on 4 vCPUs (AMD EPYC), summing to 33 s.", "r²SCAN+SOC single point with band energies (9 atoms, 45 k-points, with a search for the band edges over many further k-points): 12 s on 16 vCPUs (AMD EPYC).", "Together these used 7.1 vCPU-minutes."]}}